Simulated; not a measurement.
{"material": "amorphous SiO₂/largely crystalline HfO₂ with an oxide layer of 75% Sc and 25% Bi", "family": "dipole layers between amorphous silica and largely crystalline hafnia", "design": {"dopant": "Bi", "codopant": "Sc", "share": 75}, "added_cations_1e14_per_cm2": {"Bi": 1.81, "Sc": 5.44}, "method": "Learned potentials made this structure. NEP89 quenched the two films, and PET-MAD relaxed them, and then, with every mass set to 25 u, melted the middle of the stack at 5000 K, held it at 3200 K for 4.5 ps, cooled it to 1400 K in 9 ps and then to 100 K, and relaxed it. r²SCAN at 500 eV (PAW, Γ point, dipole correction) then relaxed it for up to 12 steps, towards 0.12 eV/Å. Atoms tagged 0 stayed where the potentials put them, and those tagged 2 moved as one body. The undoped stacks' and crystalline oxides' values were calculated beforehand in the DFT code, with the same PAW files. A threshold shift is the vacuum step of a blank, which is the same stack with a layer of HfO₂, less this stack's.", "check_against_measurements": "This method missed its check: for six elements, differences between mean shifts were 0.32 V off, where 0.25 was allowed and predicting no change gives 0.44. That supports a large change's direction, and not its size. The other quantities are unchecked. No measured shift was compared for Bi. Measured with Sc alone, in other stacks: −0.05 V for a whole film of its oxide, with fixed charge taken out (Adachi et al., ECS Transactions 11(4), 157, 2007).", "limits": "There is no silicon channel, gate metal or fixed charge, and the layer was put at the interface by hand. The potentials have no explicit long-range electrostatics. PET-MAD's energies favour large dipoles more than r²SCAN's do, so it probably exaggerates differences between layers. The slab's free faces can set its gap. The melt's height is fixed by an assumed volume for each oxide, which the added thickness mostly repeats.", "note": "This is one small glass. Its step scatters from glass to glass by 0.6 to 1.2 V, depending on the layer, so only the mean of many is a prediction. A state's shares are as the DFT code divides it among the atoms, and another division would give other shares.", "zero_of_the_shifts": "The blank only adds HfO₂ to HfO₂, which should shift nothing, yet its vacuum step lies 0.26 ± 0.05 V from that of the stack with no layer, for an unknown cause. So the zero of these shifts is unsure by about that much, and those from the blank were mostly more negative than the measured ones.", "threshold_shift_of_all_cells_V": {"mean": -0.292, "standard_error": 0.066, "cells": 126, "mean_from_the_stack_with_no_layer": -0.022}, "r2SCAN": {"vacuum_step_hafnia_less_silica_eV": -1.758, "slab_gap_eV": 3.954, "highest_filled_state_shares": {"O": 0.88, "Si": 0.01, "Hf": 0.02, "Sc": 0.02, "Bi": 0.08}, "lowest_empty_state_shares": {"O": 0.37, "Si": 0.01, "Hf": 0.07, "Sc": 0.25, "Bi": 0.3}, "threshold_shift_V": 0.165, "largest_force_left_eV_per_angstrom": 0.365, "dopants": {"Bi": {"effective_coordination_number": 3.28, "oxygen_bond_angstrom": 2.16, "share_of_its_oxygens_on_Si": 0.43, "share_of_its_oxygens_on_Hf": 0.29}, "Sc": {"effective_coordination_number": 4.72, "oxygen_bond_angstrom": 2.083, "share_of_its_oxygens_on_Si": 0.24, "share_of_its_oxygens_on_Hf": 0.62}}, "Si_O_Si_bridges": 44, "oxygens_on_one_Si": 8, "O_O_bonds": 0}, "structure_from_the_learned_potentials": {"cell_angstrom": [10.5, 10.5, 29.0], "elements": "O O O Si O Si O Si O O O Si Si O Si O Si O O Si O O O Si Si O O O Si Si O Si O Si O Si O Si O Si O O Si O Si O O O O Si O O O O O O O O O O Si O Si O Si O O O O O Si O O O O O Hf O Hf Hf Hf Hf O O O O Hf O O Hf O O Hf O O Hf O O Hf O O O Hf O O O O Hf O Hf Hf O O O Hf O Hf O Hf O Hf O O Hf O O O O O O O O O O Hf Hf O Hf O Hf O O Hf O O O Sc Sc O Bi Sc Sc Bi O O O O O O Sc O O Sc O", "tags": "00010110010111000001011011011100011010101001101101001010110000110101000111112111221121212222221222112111212122122211121211122221211211212212211211111111111111111111", "positions_angstrom": [[5.747, 2.725, 7.673], [1.735, 3.892, 5.704], [0.318, 4.396, 7.85], [6.494, 2.8, 9.124], [6.294, 5.914, 7.533], [5.827, 4.373, 11.673], [1.061, 4.046, 10.525], [0.259, 4.372, 6.223], [9.318, 0.576, 5.442], [4.447, 0.196, 13.162], [5.131, 6.697, 5.437], [9.47, 8.899, 11.08], [0.39, 5.031, 9.402], [2.004, 0.497, 11.768], [8.843, 1.992, 6.102], [10.344, 5.91, 5.82], [7.461, 5.685, 8.635], [9.013, 8.357, 6.082], [1.593, 8.544, 7.806], [6.831, 10.336, 10.317], [6.5, 4.325, 5.482], [7.39, 5.079, 12.024], [10.036, 10.036, 12.142], [5.953, 2.95, 6.084], [1.538, 7.97, 9.319], [0.034, 4.805, 13.032], [3.918, 0.04, 8.669], [9.502, 5.413, 10.211], [0.926, 3.789, 12.164], [4.27, 8.979, 9.032], [9.634, 3.344, 5.613], [9.035, 6.769, 6.284], [1.346, 0.962, 8.475], [2.817, 0.174, 13.2], [4.796, 5.592, 11.537], [6.416, 5.857, 5.903], [0.283, 8.572, 10.153], [2.049, 9.017, 6.324], [6.938, 1.248, 9.448], [10.226, 0.905, 8.506], [7.218, 6.534, 9.97], [4.352, 7.884, 7.776], [3.193, 3.701, 6.432], [1.331, 6.361, 9.294], [8.319, 6.114, 11.106], [0.735, 9.336, 5.466], [3.016, 8.374, 9.938], [5.613, 3.502, 13.031], [9.304, 1.963, 7.672], [6.081, 10.468, 13.36], [8.743, 6.346, 7.857], [9.842, 10.011, 7.779], [2.48, 4.005, 12.775], [4.4, 3.028, 5.519], [8.237, 9.51, 10.221], [3.531, 5.275, 6.913], [5.68, 3.344, 10.417], [4.412, 5.42, 14.39], [7.236, 1.981, 5.767], [2.794, 10.474, 6.431], [9.833, 9.723, 6.179], [7.792, 6.409, 5.329], [0.402, 0.841, 11.564], [6.62, 0.272, 11.846], [3.943, 6.858, 6.539], [10.116, 1.065, 10.126], [7.516, 4.09, 8.952], [8.932, 7.486, 11.76], [2.828, 7.73, 5.726], [3.059, 2.506, 7.554], [2.815, 0.906, 7.784], [5.688, 9.26, 9.792], [2.13, 8.019, 19.968], [0.291, 2.277, 12.336], [3.75, 2.792, 17.938], [1.414, 10.11, 16.368], [0.393, 5.583, 23.241], [8.698, 0.633, 18.44], [7.377, 1.764, 19.455], [9.24, 9.141, 18.166], [2.144, 8.247, 22.136], [7.392, 5.583, 23.241], [6.075, 10.491, 16.923], [8.535, 7.121, 17.525], [7.394, 6.836, 21.657], [1.647, 6.656, 14.826], [9.142, 8.246, 22.139], [5.647, 3.024, 19.86], [7.391, 4.112, 21.853], [5.639, 2.996, 22.143], [0.392, 9.362, 21.853], [9.141, 4.435, 23.668], [7.394, 0.331, 23.247], [7.39, 1.585, 21.665], [3.781, 8.136, 17.919], [0.392, 0.33, 23.247], [5.647, 9.684, 23.668], [2.142, 4.433, 23.67], [0.284, 1.646, 19.498], [2.093, 2.485, 20.072], [7.395, 9.364, 21.85], [4.01, 5.347, 17.964], [7.492, 6.907, 19.426], [7.223, 2.645, 17.595], [5.637, 1.628, 23.619], [6.731, 5.37, 18.357], [2.14, 6.876, 23.608], [2.019, 9.242, 18.146], [5.642, 6.878, 23.611], [3.891, 5.583, 23.239], [3.957, 1.729, 19.576], [3.889, 4.11, 21.851], [9.14, 9.682, 23.671], [9.144, 1.626, 23.619], [1.042, 1.635, 15.859], [9.266, 8.087, 20.019], [7.726, 1.015, 16.173], [2.14, 1.623, 23.622], [0.31, 6.602, 19.503], [5.64, 4.438, 23.665], [5.437, 3.917, 17.749], [5.767, 0.487, 19.704], [6.482, 8.971, 13.816], [2.14, 2.993, 22.146], [0.392, 6.835, 21.656], [3.892, 6.836, 21.656], [2.145, 9.681, 23.666], [9.623, 1.691, 15.605], [9.145, 6.876, 23.613], [8.638, 9.634, 16.222], [0.489, 10.224, 19.091], [0.392, 1.583, 21.664], [2.102, 3.466, 15.69], [9.692, 7.535, 14.679], [9.14, 2.995, 22.145], [3.681, 6.71, 19.399], [3.889, 1.584, 21.664], [5.645, 8.247, 22.137], [9.164, 5.52, 19.469], [3.894, 0.33, 23.246], [3.897, 9.363, 21.852], [9.13, 2.687, 20.038], [5.386, 9.493, 18.414], [0.392, 4.11, 21.854], [6.798, 1.002, 14.425], [1.921, 5.451, 19.362], [10.445, 5.604, 14.874], [6.364, 4.634, 14.501], [0.49, 7.898, 17.866], [7.705, 7.892, 15.315], [8.721, 5.075, 17.391], [3.637, 3.332, 14.414], [3.234, 6.182, 12.88], [8.139, 5.131, 15.418], [5.36, 3.544, 15.785], [0.917, 2.356, 17.752], [2.468, 1.4, 14.262], [7.269, 8.826, 18.676], [5.498, 7.658, 19.919], [2.054, 4.194, 17.619], [2.236, 9.254, 13.678], [3.448, 0.038, 18.73], [0.998, 8.464, 14.95], [0.177, 5.042, 16.965]]}, "structure_after_r2SCAN": {"cell_angstrom": [10.5, 10.5, 29.0], "elements": "O O O Si O Si O Si O O O Si Si O Si O Si O O Si O O O Si Si O O O Si Si O Si O Si O Si O Si O Si O O Si O Si O O O O Si O O O O O O O O O O Si O Si O Si O O O O O Si O O O O O Hf O Hf Hf Hf Hf O O O O Hf O O Hf O O Hf O O Hf O O Hf O O O Hf O O O O Hf O Hf Hf O O O Hf O Hf O Hf O Hf O O Hf O O O O O O O O O O Hf Hf O Hf O Hf O O Hf O O O Sc Sc O Bi Sc Sc Bi O O O O O O Sc O O Sc O", "tags": "00010110010111000001011011011100011010101001101101001010110000110101000111112111221121212222221222112111212122122211121211122221211211212212211211111111111111111111", "positions_angstrom": [[5.747, 2.725, 7.673], [1.735, 3.892, 5.704], [0.318, 4.396, 7.85], [6.491, 2.803, 9.108], [6.294, 5.914, 7.533], [5.758, 4.373, 11.586], [0.938, 3.961, 10.466], [0.259, 4.372, 6.223], [9.318, 0.576, 5.442], [4.218, -0.141, 12.856], [5.131, 6.697, 5.437], [9.405, 8.862, 11.002], [0.341, 5.023, 9.384], [1.836, 0.362, 11.642], [8.843, 1.992, 6.102], [10.344, 5.91, 5.82], [7.461, 5.685, 8.635], [9.013, 8.357, 6.082], [1.593, 8.544, 7.806], [6.81, 10.296, 10.211], [6.5, 4.325, 5.482], [7.309, 5.06, 11.95], [9.882, 9.993, 12.111], [5.953, 2.95, 6.084], [1.524, 7.959, 9.315], [-0.2, 4.686, 12.909], [3.918, 0.04, 8.669], [9.453, 5.422, 10.176], [0.756, 3.705, 12.084], [4.247, 8.971, 9.012], [9.634, 3.344, 5.613], [9.035, 6.769, 6.284], [1.346, 0.962, 8.475], [2.612, -0.063, 13.043], [4.708, 5.592, 11.536], [6.416, 5.857, 5.903], [0.261, 8.564, 10.137], [2.049, 9.017, 6.324], [6.936, 1.255, 9.435], [10.226, 0.905, 8.506], [7.18, 6.55, 9.947], [4.352, 7.884, 7.776], [3.193, 3.701, 6.432], [1.303, 6.345, 9.316], [8.267, 6.097, 11.082], [0.735, 9.336, 5.466], [3.001, 8.36, 9.928], [5.539, 3.413, 12.872], [9.304, 1.963, 7.672], [5.822, 10.175, 13.132], [8.743, 6.346, 7.857], [9.842, 10.011, 7.779], [2.295, 3.927, 12.68], [4.4, 3.028, 5.519], [8.221, 9.485, 10.097], [3.531, 5.275, 6.913], [5.586, 3.386, 10.309], [4.128, 5.231, 14.357], [7.236, 1.981, 5.767], [2.794, 10.474, 6.431], [9.833, 9.723, 6.179], [7.792, 6.409, 5.329], [0.265, 0.774, 11.524], [6.543, 0.138, 11.749], [3.943, 6.858, 6.539], [10.029, 1.058, 10.099], [7.516, 4.09, 8.952], [8.874, 7.478, 11.71], [2.828, 7.73, 5.726], [3.059, 2.506, 7.554], [2.815, 0.906, 7.784], [5.692, 9.212, 9.696], [1.599, 7.742, 19.51], [0.189, 2.18, 12.344], [3.247, 2.455, 17.508], [0.925, 9.901, 16.018], [-0.171, 5.24, 22.796], [8.364, 0.332, 18.075], [6.79, 1.282, 19.009], [8.828, 8.809, 17.773], [1.58, 7.905, 21.691], [6.828, 5.241, 22.796], [5.798, 10.728, 17.112], [8.2, 6.763, 17.252], [6.829, 6.493, 21.212], [1.288, 6.453, 14.733], [8.578, 7.904, 21.694], [5.135, 2.618, 19.399], [6.826, 3.769, 21.408], [5.075, 2.653, 21.698], [-0.173, 9.02, 21.408], [8.577, 4.093, 23.223], [6.83, -0.011, 22.802], [6.826, 1.242, 21.22], [3.327, 7.841, 17.528], [-0.172, -0.012, 22.802], [5.083, 9.342, 23.224], [1.578, 4.091, 23.226], [-0.326, 1.278, 19.085], [1.549, 2.216, 19.6], [6.831, 9.022, 21.405], [3.513, 4.964, 17.73], [6.977, 6.615, 19.008], [6.984, 2.556, 17.322], [5.073, 1.285, 23.175], [6.191, 5.158, 17.847], [1.576, 6.533, 23.164], [1.55, 8.933, 17.769], [5.078, 6.536, 23.166], [3.327, 5.241, 22.794], [3.39, 1.392, 19.156], [3.325, 3.768, 21.406], [8.576, 9.34, 23.226], [8.58, 1.283, 23.175], [0.639, 1.391, 15.498], [8.758, 7.766, 19.568], [7.415, 0.812, 15.895], [1.576, 1.281, 23.177], [-0.306, 6.166, 18.826], [5.076, 4.095, 23.22], [4.966, 3.593, 17.478], [5.157, 0.033, 19.595], [6.196, 8.667, 13.564], [1.576, 2.65, 21.701], [-0.172, 6.492, 21.211], [3.328, 6.493, 21.211], [1.581, 9.339, 23.222], [9.23, 1.466, 15.225], [8.58, 6.534, 23.168], [8.153, 9.363, 15.872], [0.047, 9.876, 18.746], [-0.172, 1.241, 21.219], [1.53, 3.325, 15.426], [9.318, 7.227, 14.438], [8.576, 2.653, 21.7], [3.14, 6.435, 19.03], [3.325, 1.242, 21.219], [5.081, 7.905, 21.692], [8.518, 5.163, 19.201], [3.33, -0.012, 22.802], [3.333, 9.021, 21.408], [8.511, 2.307, 19.618], [4.903, 9.226, 18.139], [-0.172, 3.768, 21.409], [6.358, 0.702, 14.282], [1.421, 5.195, 19.082], [10.123, 5.342, 14.781], [6.054, 4.422, 14.421], [0.043, 7.652, 17.292], [7.353, 7.534, 15.047], [8.161, 4.477, 17.216], [3.228, 3.172, 14.376], [3.062, 6.071, 12.813], [7.928, 4.766, 15.223], [4.997, 3.178, 15.542], [0.374, 2.022, 17.385], [2.323, 1.171, 14.122], [6.767, 8.492, 18.135], [4.98, 7.44, 19.529], [1.581, 3.812, 17.525], [1.999, 9.022, 13.501], [2.987, -0.222, 18.184], [0.586, 8.236, 14.679], [-0.281, 4.829, 17.081]]}, "run_times": ["melt and quench of 2 cells with the learned potential PET-MAD, 64 runs (164 atoms): 3,296 to 5,388 s each on 4 vCPUs (AMD EPYC).", "r²SCAN relaxation, 126 runs (164 atoms): 92 to 1,962 s each on 16 vCPUs (AMD EPYC, Intel Xeon).", "HSE06 single point, 4 runs (164 atoms): 405 to 858 s each on 16 vCPUs (AMD EPYC, Intel Xeon)."]}